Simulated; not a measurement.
{"formula": "TiW5Cr6", "space_group": "Immm", "property": "magnetic ground state among collinear orders", "method": {"name": "r²SCAN", "program": "dft", "known_error": "On metals of V to Ni other than oxides and halides in our tests, it told rightly whether a magnet has a net moment or is an antiferromagnet in 82 of 96, made strong magnets' net moments 14% too large on average, and gave moments to 13 of 22 that have no magnetic order. Its competing phases and elements may have used any of our builds. Put on one zero, their energies agreed within 0.13 meV per atom in nine of ten, but about one magnetic run in fifty ended in another state."}, "notes": ["The moments are spins alone, and a site's is that within a sphere whose radius is about 0.4 of its atom's shortest bond.", "A label such as W1 counts that element's sites, in the structure's order.", "The values with spin–orbit coupling rest on a further run, with no atom moved and the spins started along c. All the others leave it out.", "Moments that are too large can reverse the polarisation's sign, as they do in iron.", "r²SCAN puts the magnetic metals Cr, Fe and Co too low in energy beside many of their compounds, so one that has been made can seem unstable, most of all where that element is among its competing phases.", "In our tests r²SCAN made most magnetic metals' net moments too large, a few by over half. A weak moment can be several times too large, and even a large one may not be real."], "caution": "Some of these results are doubtful; see the notes after them.", "values": {"magnetic_order": "ferromagnetic", "kind_of_order_is_decided_in_this_method": false, "net_moment_μB_per_formula_unit": 1.55, "magnetisation_T": 0.11, "site_moments_μB": {"Ti": -0.22, "W1": -0.24, "W2": -0.24, "W3": -0.24, "Cr1": 0.58, "Cr2": 0.54}, "spin_polarisation_at_fermi_level_percent": -34, "with_spin_orbit": {"sizes_of_spin_moments_μB": {"Ti": 0.21, "W": 0.22, "Cr": 0.53}, "net_spin_moment_μB_per_formula_unit": 1.48}, "without_it_on_the_same_k_points": {"sizes_of_spin_moments_μB": {"Ti": 0.22, "W": 0.23, "Cr": 0.54}, "net_spin_moment_μB_per_formula_unit": 1.53}, "list_of_orders": [{"order": "parallel spins", "energy_meV_per_magnetic_atom": 0}, {"order": "no moments", "energy_meV_per_magnetic_atom": 14.0}]}, "structure": {"cell": {"a": 4.26, "b": 6.027, "c": 12.768}, "sites": [["Ti", "2a", 0, 0, 0], ["W", "2d", 0.5, 0, 0.5], ["W", "4i", 0, 0, 0.3335], ["W", "4j", 0.5, 0, 0.166], ["Cr", "4h", 0, 0.2481, 0.5], ["Cr", "8l", 0, 0.251, 0.1677]], "relaxed_in": "r²SCAN", "starting_structure": "a calculated one from the Alexandria database"}, "ground_state": {"method": "r²SCAN", "program": "dft", "energy_above_hull_meV_per_atom": 147}, "notes_on_the_results": {"notes": ["By their coarse meshes of k-points, the list's energies can be several meV off.", "The polarisation is averaged over about 0.1 eV, and is negative since it favours the minority spin.", "The magnetic order is undecided, since the lowest states are too close to rank with confidence. One of them has no moments, and the values are for another.", "This is the lowest state found from 72 collinear starts. The list's distances and energies, per Cr, are from rougher runs with fewer k-points, on the structure relaxed from parallel spins. With the two compared states relaxed and with the full k-points, the best other state lies 2.2 meV per Cr higher."]}}